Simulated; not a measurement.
{"material": "amorphous Ti₀.₈Ga₀.₂O₁.₉ on 4H-SiC", "family": "amorphous insulators on GaN and silicon carbide", "design": {"channel": "4H-SiC", "host": "Ti", "guest": "Ga", "share": 0.2, "nitrogen": 0}, "what": "one cell of amorphous Ti₀.₈Ga₀.₂O₁.₉", "formula": "Ga8Ti32O76", "method": "Quenched from the melt with the learned potential PET-MAD, which also gave the vibrations, and relaxed with its cell in r²SCAN (our DFT code). The gap with vibrations is from one snapshot, so its difference from the gap at rest is noisy. A gap is at Γ. It passes over one filled level for every 20 anions, and up to as many empty ones that are spread over fewer than ten atoms. The number of empty levels that are passed over is 0 in r²SCAN, 0 in HSE06, and in dielectric-dependent PBE0 0 at rest and 1 in the snapshot. So those four gaps may not all end on the same level. With no empty level passed over in each, and the same filled ones, the gaps would be 3.45, 4.63, 5.42 and 5.06 eV. Our DFT code is version 0.2.0, and VASP is version 6.6.1, in our patched build r10. PET-MAD gives forces in two ways, as the gradient of its energy and by a quicker direct prediction, which needn't agree with it. This cell was quenched with the gradient, and the glasses in the method's own check against measurements with the direct forces. The optical permittivity is from r²SCAN in VASP.", "check_against_measurements": {"summary": "Barriers for holes were compared with 18 photoemission values from three groups, mostly of simple oxides on GaN. A change of insulator within one group's values was 0.63 eV off, against 1.03 eV for predicting no change, but among the metal oxides alone it was hardly better than predicting no change. Barriers for electrons failed the same check (1.6 eV off, no better than no change), and oxynitrides, the interface's own dipole and the other properties are unchecked.", "properties": {"barrier for holes": {"bar": "missed, with an error in a change of 0.63 eV, where 0.5 was allowed and predicting no change gives 1.03", "least_change_taken_as_resolved": "0.65 eV"}}, "failed": {"barrier for electrons": "an error in a change of 1.63 eV, against a bar of 0.50 and 1.60 for predicting no change"}}, "known_limit": "Against 12 measured cases on GaN and SiC, ten of this method's conduction edges were within about 0.8 eV, as often high as low. MgO's was about 3 eV too low, and that of an oxide of Al and Ti 1.5 eV too high. So a change in the barrier for electrons between insulators was no better than predicting none.", "caveats": ["By our own rule, a cell is partly crystallised if its cations' strongest Bragg peak is over half a perfect crystal's. Glassy ones have 0.15 to 0.4 of it, and some lie between.", "The hybrid's gaps of these glasses can miss those of real films by about 2 eV either way. Silica's is 9.9 eV against a measured 8.9 (Afanas'ev and Stesmans, 2000), and MgO's barriers on GaN are 2.3 eV for holes and 0.1 for electrons, against a measured 1.2 and 2.8 (Supardan and colleagues, 2019)."], "quench_ps": 14.7, "partly_crystallised": false, "density_g_cm3": 3.289, "optical_permittivity_zz": 3.967, "gap_ev": {"r2scan": 3.447, "hse06": 4.632, "dielectric_dependent_pbe0": 5.418, "dielectric_dependent_pbe0_with_vibrations": 5.098}, "cations": {"Ga": {"anions_around": 4.125, "median_bond_angstrom": 1.857}, "Ti": {"anions_around": 5.0, "median_bond_angstrom": 1.876}}, "largest_force_left_ev_angstrom": 0.02, "structure_from_learned_potential": {"lattice_angstrom": [[11.839, 0.0, 0.0], [0.0, 11.839, 0.0], [0.0, 0.0, 11.839]], "sites_fractional": [["O", 0.1821, 0.7134, 0.0375], ["Ti", 0.8895, 0.9492, 0.7685], ["O", 0.4706, 0.4012, 0.7461], ["Ti", 0.9313, 0.471, 0.7925], ["Ti", 0.2247, 0.7838, 0.4492], ["O", 0.8193, 0.3944, 0.534], ["O", 0.2702, 0.4332, 0.9125], ["Ti", 0.715, 0.4036, 0.1862], ["Ga", 0.3527, 0.745, 0.6626], ["O", 0.9442, 0.9604, 0.3645], ["O", 0.7992, 0.7288, 0.0404], ["O", 0.8466, 0.7694, 0.4953], ["O", 0.8681, 0.4463, 0.1648], ["O", 0.0859, 0.7427, 0.4101], ["Ti", 0.4053, 0.1948, 0.0168], ["O", 0.9919, 0.6159, 0.1407], ["O", 0.0976, 0.3285, 0.198], ["Ti", 0.5558, 0.5531, 0.7433], ["O", 0.4299, 0.6344, 0.1978], ["O", 0.4842, 0.1146, 0.1245], ["O", 0.6179, 0.8103, 0.3979], ["Ti", 0.5198, 0.8958, 0.4782], ["O", 0.1863, 0.24, 0.703], ["Ti", 0.7295, 0.7096, 0.3833], ["O", 0.8493, 0.2152, 0.3915], ["O", 0.0722, 0.4162, 0.8014], ["Ti", 0.5884, 0.6121, 0.1531], ["Ga", 0.1978, 0.3183, 0.5658], ["O", 0.3503, 0.2513, 0.8547], ["Ti", 0.2062, 0.0836, 0.4146], ["O", 0.8698, 0.917, 0.9155], ["Ga", 0.6814, 0.4582, 0.4993], ["Ti", 0.0105, 0.0051, 0.2323], ["O", 0.2061, 0.7834, 0.6133], ["O", 0.1029, 0.0862, 0.5425], ["Ti", 0.6197, 0.9523, 0.7556], ["O", 0.4595, 0.9232, 0.2811], ["O", 0.9367, 0.123, 0.735], ["O", 0.4349, 0.6155, 0.6536], ["O", 0.5756, 0.7628, 0.1248], ["Ti", 0.1847, 0.1964, 0.195], ["O", 0.2873, 0.2471, 0.0916], ["Ti", 0.7701, 0.1201, 0.0921], ["O", 0.8961, 0.0733, 0.1608], ["Ti", 0.4444, 0.1887, 0.4991], ["O", 0.6563, 0.2317, 0.7778], ["Ti", 0.4197, 0.4128, 0.8944], ["Ti", 0.0248, 0.4637, 0.2205], ["O", 0.4575, 0.0467, 0.4609], ["O", 0.2852, 0.2093, 0.4876], ["O", 0.1193, 0.1887, 0.903], ["O", 0.5963, 0.9071, 0.6092], ["Ti", 0.1189, 0.7162, 0.1698], ["Ti", 0.7421, 0.8614, 0.987], ["O", 0.3328, 0.0678, 0.9382], ["O", 0.8461, 0.7474, 0.2864], ["O", 0.9013, 0.5369, 0.9276], ["O", 0.3509, 0.4478, 0.3156], ["O", 0.6997, 0.5282, 0.0726], ["Ti", 0.8549, 0.5877, 0.0608], ["O", 0.2998, 0.1227, 0.2847], ["O", 0.7002, 0.9863, 0.0692], ["O", 0.7199, 0.6089, 0.5056], ["O", 0.675, 0.3744, 0.3477], ["O", 0.1282, 0.0729, 0.1142], ["O", 0.5153, 0.4689, 0.4641], ["O", 0.6409, 0.8538, 0.8711], ["O", 0.403, 0.8172, 0.5307], ["O", 0.0471, 0.8544, 0.1997], ["Ti", 0.1827, 0.3164, 0.8454], ["Ti", 0.8098, 0.1967, 0.806], ["Ti", 0.4304, 0.8043, 0.1818], ["O", 0.5064, 0.5509, 0.8874], ["O", 0.4924, 0.0292, 0.7883], ["O", 0.2772, 0.4413, 0.5881], ["O", 0.8329, 0.8252, 0.7059], ["O", 0.3086, 0.7949, 0.804], ["O", 0.6297, 0.1016, 0.31], ["Ga", 0.1763, 0.0591, 0.9668], ["Ti", 0.4938, 0.3953, 0.3209], ["Ti", 0.3036, 0.5934, 0.2869], ["Ti", 0.9263, 0.3349, 0.4515], ["O", 0.4702, 0.2451, 0.3466], ["O", 0.3097, 0.6358, 0.4403], ["O", 0.8156, 0.1668, 0.9535], ["O", 0.5498, 0.4419, 0.1859], ["O", 0.8978, 0.585, 0.6884], ["O", 0.0509, 0.3096, 0.5321], ["O", 0.163, 0.563, 0.2342], ["O", 0.0914, 0.1205, 0.317], ["O", 0.1582, 0.9154, 0.9099], ["O", 0.2447, 0.03, 0.7198], ["O", 0.2663, 0.756, 0.2617], ["Ti", 0.089, 0.1056, 0.6851], ["Ga", 0.1836, 0.8841, 0.7458], ["Ga", 0.2675, 0.8133, 0.957], ["Ti", 0.3641, 0.1124, 0.7787], ["O", 0.7487, 0.0368, 0.7561], ["O", 0.7153, 0.2612, 0.1449], ["O", 0.6423, 0.4423, 0.6548], ["O", 0.6044, 0.2414, 0.5253], ["O", 0.6671, 0.6045, 0.2814], ["O", 0.6697, 0.6551, 0.7233], ["O", 0.2285, 0.9338, 0.4187], ["Ti", 0.5747, 0.2996, 0.6776], ["Ga", 0.3833, 0.5259, 0.5292], ["O", 0.4908, 0.3216, 0.9954], ["O", 0.373, 0.8558, 0.057], ["Ga", 0.6973, 0.2154, 0.3904], ["Ti", 0.7977, 0.6857, 0.6385], ["Ti", 0.4812, 0.0821, 0.2709], ["Ti", 0.945, 0.8103, 0.3823], ["O", 0.9783, 0.4546, 0.3588], ["O", 0.0429, 0.9445, 0.7183], ["O", 0.4396, 0.2003, 0.6557], ["O", 0.8513, 0.3421, 0.7885]]}, "structure_after_r2scan": {"lattice_angstrom": [[11.586, 0.183, 0.572], [0.183, 11.597, -0.027], [0.572, -0.027, 12.452]], "sites_fractional": [["O", 0.2, 0.7125, 0.0275], ["Ti", 0.8733, 0.9409, 0.7962], ["O", 0.466, 0.3828, 0.6942], ["Ti", 0.9115, 0.4818, 0.7977], ["Ti", 0.2293, 0.8077, 0.4948], ["O", 0.8755, 0.3475, 0.5224], ["O", 0.2556, 0.4334, 0.8869], ["Ti", 0.7293, 0.4122, 0.2008], ["Ga", 0.3559, 0.7487, 0.6799], ["O", 0.9212, 0.9634, 0.3517], ["O", 0.7965, 0.7301, 0.0775], ["O", 0.8298, 0.7906, 0.5122], ["O", 0.8844, 0.4522, 0.1608], ["O", 0.0901, 0.7854, 0.4517], ["Ti", 0.4081, 0.1947, 0.0261], ["O", 0.0067, 0.6166, 0.1267], ["O", 0.0875, 0.3291, 0.2308], ["Ti", 0.5455, 0.5342, 0.6988], ["O", 0.4477, 0.6505, 0.2274], ["O", 0.5002, 0.1404, 0.1282], ["O", 0.6288, 0.8, 0.4065], ["Ti", 0.5432, 0.8884, 0.5043], ["O", 0.1276, 0.2464, 0.6856], ["Ti", 0.7505, 0.6952, 0.3867], ["O", 0.872, 0.2095, 0.3478], ["O", 0.0592, 0.4388, 0.7856], ["Ti", 0.6055, 0.6193, 0.1666], ["Ga", 0.1946, 0.3066, 0.5575], ["O", 0.3184, 0.2578, 0.7878], ["Ti", 0.1965, 0.0949, 0.4222], ["O", 0.8521, 0.8955, 0.9292], ["Ga", 0.7494, 0.4358, 0.4924], ["Ti", 0.0009, 0.0075, 0.2251], ["O", 0.2044, 0.7933, 0.6438], ["O", 0.0826, 0.0674, 0.5518], ["Ti", 0.6241, 0.9223, 0.7728], ["O", 0.46, 0.9369, 0.2495], ["O", 0.9174, 0.1171, 0.758], ["O", 0.4058, 0.6028, 0.65], ["O", 0.5758, 0.7613, 0.1037], ["Ti", 0.187, 0.1991, 0.2101], ["O", 0.2891, 0.2603, 0.105], ["Ti", 0.7465, 0.1109, 0.1127], ["O", 0.8858, 0.063, 0.1462], ["Ti", 0.4625, 0.1667, 0.4973], ["O", 0.6526, 0.2348, 0.7656], ["Ti", 0.4018, 0.3929, 0.8449], ["Ti", 0.0258, 0.4787, 0.2266], ["O", 0.493, 0.0284, 0.4403], ["O", 0.3011, 0.1844, 0.5108], ["O", 0.1041, 0.2097, 0.9054], ["O", 0.616, 0.9045, 0.6198], ["Ti", 0.1259, 0.7203, 0.1561], ["Ti", 0.7105, 0.8441, 0.0102], ["O", 0.3305, 0.1011, 0.9359], ["O", 0.8935, 0.7264, 0.3184], ["O", 0.8979, 0.5635, 0.923], ["O", 0.342, 0.4596, 0.3165], ["O", 0.7083, 0.5227, 0.0799], ["Ti", 0.8658, 0.5904, 0.0632], ["O", 0.3049, 0.1377, 0.2949], ["O", 0.6779, 0.9752, 0.0836], ["O", 0.7558, 0.5921, 0.4957], ["O", 0.6975, 0.3787, 0.3599], ["O", 0.1285, 0.0935, 0.1173], ["O", 0.4913, 0.4748, 0.4668], ["O", 0.6276, 0.8319, 0.892], ["O", 0.4093, 0.8225, 0.5551], ["O", 0.0571, 0.8651, 0.1836], ["Ti", 0.1624, 0.3242, 0.8229], ["Ti", 0.7885, 0.1989, 0.8312], ["Ti", 0.424, 0.8149, 0.1703], ["O", 0.5006, 0.5232, 0.8373], ["O", 0.4831, 0.9984, 0.7941], ["O", 0.2352, 0.4487, 0.5778], ["O", 0.803, 0.8261, 0.7255], ["O", 0.3122, 0.8031, 0.8144], ["O", 0.652, 0.105, 0.2761], ["Ga", 0.1684, 0.0864, 0.9719], ["Ti", 0.4851, 0.404, 0.3383], ["Ti", 0.3, 0.6142, 0.2955], ["Ti", 0.9667, 0.3094, 0.4042], ["O", 0.4814, 0.2442, 0.3594], ["O", 0.2989, 0.6583, 0.4421], ["O", 0.7705, 0.164, 0.9709], ["O", 0.5622, 0.454, 0.2125], ["O", 0.8709, 0.5852, 0.691], ["O", 0.1119, 0.2641, 0.4464], ["O", 0.1577, 0.5791, 0.2462], ["O", 0.0951, 0.096, 0.3145], ["O", 0.1615, 0.9353, 0.9259], ["O", 0.2376, 0.0378, 0.7273], ["O", 0.2675, 0.7628, 0.23], ["Ti", 0.0704, 0.0965, 0.6882], ["Ga", 0.1793, 0.8919, 0.7747], ["Ga", 0.2776, 0.8301, 0.9622], ["Ti", 0.3688, 0.1039, 0.7695], ["O", 0.7273, 0.0294, 0.7956], ["O", 0.7275, 0.2713, 0.1591], ["O", 0.6629, 0.4256, 0.6254], ["O", 0.6286, 0.2175, 0.5072], ["O", 0.6986, 0.6112, 0.2753], ["O", 0.634, 0.6649, 0.6848], ["O", 0.2543, 0.9486, 0.437], ["Ti", 0.5913, 0.2809, 0.6513], ["Ga", 0.3519, 0.5329, 0.528], ["O", 0.4717, 0.3048, 0.9432], ["O", 0.3794, 0.8761, 0.0505], ["Ga", 0.7139, 0.2107, 0.3665], ["Ti", 0.7829, 0.6968, 0.6389], ["Ti", 0.4889, 0.0899, 0.2648], ["Ti", 0.9458, 0.8261, 0.4119], ["O", 0.9567, 0.4675, 0.3572], ["O", 0.0338, 0.9364, 0.7449], ["O", 0.4688, 0.1598, 0.6465], ["O", 0.8371, 0.3475, 0.8198]]}, "run_times": ["r²SCAN and HSE06 on the channel's crystal in our DFT code (8 atoms): 8 s on 16 vCPUs (Intel Xeon).", "melt and quench of the insulator on the channel with PET-MAD, 10 runs (267 atoms): 665 to 1,457 s each on 16 vCPUs (AMD EPYC, Intel Xeon).", "r²SCAN relaxation of the stack in our DFT code, 10 runs (363 atoms): 190 to 359 s each on 16 vCPUs (AMD EPYC, Intel Xeon).", "melt, quench and vibrations of the glass with PET-MAD, on its energy's gradient, 6 runs (116 atoms): 4,272 to 4,612 s each on 4 vCPUs (AMD EPYC).", "r²SCAN relaxation of the glass in our DFT code, 6 runs (116 atoms): 158 to 660 s each on 16 vCPUs (AMD EPYC).", "levels of the glass in our DFT code, once with HSE06 and twice with dielectric-dependent PBE0, 6 runs (116 atoms): 365 to 1,112 s each on 16 vCPUs (AMD EPYC, Intel Xeon)."]}